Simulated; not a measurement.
{"formula": "ZnSeO3", "space_group": "P2_1/c", "property": "effective masses", "method": {"name": "r²SCAN without spin–orbit coupling or phonons, as the bare bands' conductivity masses, averaged over each edge's carriers at 300 K", "program": "The DFT code and BoltzTraP2 26.3.1", "known_error": "In our tests against HSE06 with spin–orbit coupling, r²SCAN's mean masses were 8% off for the electrons of 12 semiconductors and 13% off for the holes of nine, which were mostly too light."}, "notes": ["A carrier's mass is the harmonic mean over directions.", "The distance to the next band is the least at one k-point, among the states within 0.1 eV of the edge.", "Coordinates of k are in the reciprocal axes of the conventional cell.", "The remaining notes are on the crystal's structure and ground state.", "The gap in r²SCAN is typically 20 to 30% too narrow, by our tests."], "caution": "Some of these results are doubtful; see the notes after them.", "values": {"electron_mass_mₑ": 1.1, "electron_masses_by_direction_mₑ": {"at 5° from c": 0.83, "along b": 1.1, "at 5° from the normal to the bc plane": 1.6}, "electron_density_of_states_mass_mₑ": 1.7, "effective_density_of_conduction_states_at_300_K_per_cm3": 5.6e+19, "conduction_bottom_at": "near k = (0.19, 0, 0.04)", "distance_to_the_next_conduction_band_eV": 0.41, "hole_mass_mₑ": 2.8, "hole_masses_by_direction_mₑ": {"at 18° from [101]": 1.9, "at 10° from [10−1]": 3.3, "along b": 4.1}, "hole_density_of_states_mass_mₑ": 6.0, "effective_density_of_valence_states_at_300_K_per_cm3": 3.7e+20, "valence_top_at": "near k = (0.28, 0, 0.17)", "distance_to_the_next_valence_band_eV": 0.0}, "structure": {"cell": {"a": 5.157, "b": 9.843, "c": 5.875, "beta": 107.19}, "sites": [["Zn", "4e", 0.2222, 0.1845, 0.3388], ["Se", "4e", 0.2943, 0.604, 0.6379], ["O", "4e", 0.0128, 0.7031, 0.5219], ["O", "4e", 0.2048, 0.5139, 0.8459], ["O", "4e", 0.4809, 0.2195, 0.6885]], "relaxed_in": "r²SCAN", "starting_structure": "a guess, made by putting other elements into another crystal's structure, and relaxing or resizing it with learned potentials"}, "ground_state": {"method": "r²SCAN", "program": "dft", "energy_above_hull_meV_per_atom": 17, "magnetic_order": "none"}, "notes_on_the_results": {"notes": ["HSE06 puts the valence top at Γ, so the holes' masses may differ from these.", "The remaining notes are on the crystal's structure and ground state.", "The crystal's relaxation moved far from the starting structure.", "The crystal lies 17 meV per atom above another structure of this formula, a measured one (COD 9017370) in space group Pbca."]}, "run_times": {"this_property": ["r²SCAN single point with band energies, 5 runs (20 atoms, 40 k-points): from 11 s (bands at 73 k-points) to 27 s (bands at 320 k-points) on 16 vCPUs (AMD EPYC), summing to 88 s.", "r²SCAN single point with band energies (20 atoms, 40 k-points, bands at 2 k-points): 11 s on 4 vCPUs (AMD EPYC).", "BoltzTraP2, band interpolation and Boltzmann transport (20 atoms, 6 bands, 547 irreducible k-points): 10 s on 4 vCPUs (AMD EPYC).", "Together these used 25 vCPU-minutes."]}}